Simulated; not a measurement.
{"material": "amorphous Ge₂₂Sb₂₀Te₃₃Se₂₅", "nominal_atomic_percent": {"Ge": 22.0, "Sb": 20.0, "Se": 25.0, "Te": 33.0}, "how_its_cells_were_made": "A learned potential (a NEP) cooled 6 melts of about 100 atoms (starting temperature 1200 K) at 0.7 K/ps, under 0.3 GPa, and another, PET-MAD, annealed them. VASP, in r²SCAN+rVV10 without spin, then relaxed each glass's atoms and volume at 0 K. The melts were cooled under a load, which was chosen to bring six trial glasses near their measured densities. So fast a quench leaves more disorder than a real glass has, and the composition may really crystallise or unmix.", "cell": "Number 3 of 6. One cell's values scatter about the glass's.", "atoms_in_the_cell": {"Ge": 22, "Sb": 20, "Se": 25, "Te": 33}, "structure": {"method": "A learned potential's quench, last relaxed in r²SCAN+rVV10 by our DFT code.", "cubic_cell_side_angstrom": 14.656, "positions_angstrom": {"Ge": [[4.68, 2.03, 11.05], [13.11, 6.97, 11.2], [8.67, 3.68, 4.55], [12.37, 4.27, 13.83], [11.67, 1.92, 4.92], [14.01, 1.22, 7.53], [0.19, 8.16, 7.46], [6.1, 2.48, 4.45], [6.91, 6.76, 10.76], [4.74, 6.27, 14.23], [0.2, 11.72, 6.63], [8.92, 7.53, 3.48], [3.31, 12.63, 5.16], [7.55, 10.04, 4.15], [1.07, 4.96, 14.4], [0.15, 8.42, 3.36], [2.29, 9.43, 4.26], [3.23, 8.47, 9.75], [8.21, 12.01, 0.83], [0.23, 12.44, 3.04], [13.7, 0.83, 0.41], [6.55, 13.93, 3.11]], "Sb": [[4.0, 2.57, 0.57], [0.96, 8.88, 12.61], [4.76, 6.81, 7.0], [9.04, 7.34, 14.18], [8.89, 8.39, 7.44], [3.94, 12.9, 11.01], [7.61, 14.15, 11.25], [0.77, 1.55, 10.65], [8.71, 3.31, 12.0], [1.74, 12.58, 14.26], [6.34, 9.42, 12.09], [12.31, 5.29, 3.65], [10.71, 11.22, 11.16], [11.46, 0.6, 11.16], [12.48, 11.86, 14.65], [8.29, 13.95, 5.19], [3.11, 5.64, 3.05], [2.82, 1.62, 7.13], [7.94, 4.42, 7.68], [9.8, 12.27, 7.82]], "Se": [[4.65, 0.69, 3.42], [0.88, 14.38, 8.66], [5.47, 14.28, 9.46], [12.93, 9.04, 12.36], [11.43, 5.46, 11.99], [9.1, 8.93, 12.16], [6.87, 1.72, 12.86], [2.71, 11.44, 2.96], [14.28, 3.04, 13.17], [1.88, 3.43, 1.85], [5.19, 9.05, 8.56], [2.59, 2.98, 9.4], [3.15, 0.36, 12.33], [7.72, 14.43, 1.12], [7.35, 5.46, 12.9], [3.81, 7.96, 12.01], [8.36, 11.65, 9.93], [7.32, 6.25, 5.91], [0.66, 2.67, 6.2], [1.07, 13.7, 5.25], [12.3, 0.07, 6.3], [0.17, 10.8, 0.78], [0.68, 6.38, 11.86], [13.16, 2.47, 9.37], [2.4, 10.47, 6.47]], "Te": [[14.09, 13.55, 12.88], [5.97, 11.46, 2.41], [2.1, 6.49, 8.47], [13.53, 10.46, 4.58], [5.65, 4.77, 9.39], [11.19, 4.1, 6.23], [2.53, 7.43, 0.88], [11.28, 9.85, 8.35], [6.5, 8.57, 0.2], [13.38, 2.7, 3.11], [3.41, 3.99, 12.82], [12.88, 6.66, 8.66], [1.19, 10.1, 10.01], [10.0, 13.47, 13.05], [6.77, 1.13, 6.66], [12.25, 13.72, 2.03], [9.28, 1.11, 9.41], [4.64, 8.14, 4.31], [9.31, 6.33, 9.45], [5.74, 12.2, 13.11], [9.64, 1.37, 3.38], [4.13, 3.83, 5.71], [5.57, 4.73, 1.79], [10.68, 8.95, 1.81], [13.23, 6.12, 0.85], [1.55, 0.07, 1.38], [0.24, 6.42, 5.19], [7.11, 11.45, 6.4], [12.28, 13.02, 9.55], [10.4, 2.57, 14.22], [9.55, 5.1, 2.38], [9.77, 11.33, 3.12], [10.76, 7.88, 5.43]]}}, "density": {"method": "The volume that VASP's r²SCAN+rVV10 gave after the learned potential's quench.", "known_error": "It was about 4% under the measured density in 32 chalcogenide glasses and films.", "g_per_cm3": 5.39}, "thermal_conductivity": {"method": "Calculated by the harmonic theory of Allen and Feldman, in r²SCAN+rVV10 without spin, by our plane-wave PAW DFT code. That relaxed the cell's atoms again at its volume, to 0.003 eV/Å, and found its force constants by perturbation theory, at 300 eV and Γ. They were interpolated to 4×4×4 wavevectors, with the long-ranged forces of the Born charges. A mode's diffusivity sums its couplings to the others by the heat flux, and we gave that sum's delta function a Gaussian's standard deviation of 0.33 meV, which is four spacings of the lower half of the modes. The modes have Bose–Einstein statistics, and the structure is frozen at every temperature. Anharmonicity, the long free paths of sound waves, any electrons' heat and a film's interfaces are left out.", "known_error": "It usually reads low, and it failed its check on changes. For about 35 chalcogenide glasses and films at room temperature, it gave a median of about 0.75 of the measured value, and 0.6 to 1.15 for eight in ten. Most bulk selenides read about 0.7, as did Ge₂Sb₂Te₅, the best-measured film, while one laboratory's films and two Te-rich glasses mostly read high. It followed the changes among bulk Ge–Ga–Se glasses, but among like tellurides it did worse than assuming none. Other temperatures are unchecked, and many such glasses soften or crystallise below 600 K.", "cautions": ["Some of these results are doubtful; see the notes after them."], "at_300_k_w_per_m_k": 0.166, "along_x_y_and_z_at_300_k_w_per_m_k": [0.175, 0.162, 0.162], "by_temperature_w_per_m_k": {"100 K": 0.153, "150 K": 0.161, "200 K": 0.164, "250 K": 0.165, "300 K": 0.166, "400 K": 0.167, "500 K": 0.167, "600 K": 0.168}, "notes_on_the_results": {"cautions": ["In this cell, some interpolated modes away from Γ are imaginary, and are left out."]}}, "dielectric_response": {"method": "Perturbation theory in r²SCAN+rVV10 by our DFT code, on one shifted k-point, with the ions' part from the harmonic modes at Γ. One soft mode can dominate that part in a cell.", "known_error": "These weren't checked against measurements, and defect levels in a quenched cell's gap can inflate them. In 99 chalcogenide cells the electronic constant was a median 6% above that of a method in VASP, and the static one 9%. In this cell, the program warned that the k-points may be too few for this response.", "electronic_dielectric_constant": 15.2, "static_dielectric_constant": 38.5, "mean_born_charges_e": {"Ge": 2.45, "Sb": 3.62, "Se": -2.43, "Te": -1.98}}, "run_times": ["r²SCAN+rVV10 relaxation, perturbation theory with a field and Allen–Feldman sums in our DFT code (100 atoms): 1,031 s on 16 vCPUs (AMD EPYC)."]}